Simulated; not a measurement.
{"formula": "Ni3Pt", "space_group": "Pmm2", "property": "magnetic moments under pressure", "method": {"name": "r²SCAN, from cells of slightly less and more volume with the shape and atoms relaxed, at 0 K", "program": "dft", "known_error": "In our tests of r²SCAN on three strongly magnetic metals, the net moment's fall with pressure was within 12% of the measured one in two of them, but three times too small in YFe₂, and in 29 crystals whose d ln m/d ln V was 1 or more, another meta-GGA found no magnetic order in half, and typically differed by a factor of two in the rest."}, "notes": ["The values leave out spin–orbit coupling.", "The remaining notes are on the crystal's structure and ground state.", "r²SCAN can give a metal moments that are too large, or that the real one lacks, and can choose the wrong order."], "caution": "Some of these results are doubtful; see the notes after them.", "structure": {"cell": {"a": 2.632, "b": 4.171, "c": 4.373}, "sites": [["Ni", "1a", 0, 0, 0], ["Ni", "1b", 0, 0.5, 0.3382], ["Ni", "1c", 0.5, 0, 0.49], ["Pt", "1d", 0.5, 0.5, 0.8375]], "relaxed_in": "r²SCAN", "starting_structure": "a calculated one from the Alexandria database"}, "values": {"log_moment_slope_with_log_volume": 1.01, "hydrostatic_bulk_modulus_GPa": 210}, "ground_state": {"method": "r²SCAN", "program": "dft", "energy_above_hull_meV_per_atom": 81, "magnetic_order": "ferromagnetic"}, "notes_on_the_results": {"notes": ["With 2% less and more volume (steps of 0.02 in ln V), and the shape and atoms relaxed, in the same magnetic order, the pressure changes by +4.41 and −3.99 GPa, which is a bulk modulus of 210 GPa. Each 1% of volume changes a by 0.29%, b by 0.35% and c by 0.35%.", "The integral of the spin density's size, which is 0.81 μB per atom, changes by −2.07% when squeezed and by +1.98% when stretched, so d ln m/d ln V is 1.01. The net moment changes by −0.051 and +0.049 μB per formula unit.", "Its elastic constants didn't settle whether the structure is mechanically stable, and these results are for it with its symmetry kept.", "The remaining notes are on the crystal's structure and ground state.", "The crystal lies 81 meV per atom above another structure of this formula, one from the Materials Project in space group Pm-3m."]}, "run_times": {"this_property": ["r²SCAN relaxation in a fixed cell, 8 runs (4 atoms, 4,356 k-points, spin-polarised): from 43 s (1 step) to 1.9 min (4 steps) on 16 vCPUs (Intel Xeon), summing to 10 min."]}}